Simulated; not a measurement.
{"formula": "Sr4VMoO8", "space_group": "C2/m", "property": "electronic permittivity and Born charges", "method": {"name": "HSE06 perturbation theory, with the ions held, on the structure from r²SCAN+U (U = 1 eV on V and 2.7 eV on Mo), in its magnetic order and averaged over that order's domains", "program": "dft", "known_error": "In our tests of HSE06 on 15 magnetic insulators, beside four in which it gave no value or didn't finish, the electronic permittivity was typically 6% from the measured one, and no crystal's mean error was much over 10%, except in two compounds of Eu, whose values were 20 and 51% too high, but no tested crystal had a moment on a 4d or 5d metal."}, "notes": ["The indices and the reflectance, at normal incidence, hold well below the gap and above the vibrations, and the polarisability is by Clausius and Mossotti's relation. A single permittivity is a mean over directions, and the single index and the reflectance follow from the mean electronic permittivity. The principal indices are listed lowest first, and the birefringence is their spread.", "Tensors have x along a and y in the plane of a and b, and a Born tensor is that of the atom at its site's listed position, with a row for each direction of the field. An element's sites are numbered in the structure's order.", "The structure's stability wasn't tested in HSE06.", "The remaining notes are on the crystal's structure and ground state.", "The gap in r²SCAN+U may be too narrow, but a U on Mo or W can also open a gap in a crystal that is really a metal.", "r²SCAN+U can choose the wrong magnetic order, or give one to a crystal that really has none.", "With a U, an order of the d orbitals can distort a crystal far more than it really does."], "caution": "Some of these results are doubtful; see the notes after them.", "structure": {"cell": {"a": 5.515, "b": 12.696, "c": 5.512, "beta": 90.8}, "sites": [["Sr", "4g", 0, 0.3521, 0], ["Sr", "4h", 0, 0.1458, 0.5], ["V", "2a", 0, 0, 0], ["Mo", "2d", 0, 0.5, 0.5], ["O", "4g", 0, 0.1592, 0], ["O", "4h", 0, 0.3385, 0.5], ["O", "4i", 0.246, 0, 0.7527], ["O", "4i", 0.2563, 0, 0.2554]], "relaxed_in": "r²SCAN+U (U = 1 eV on V and 2.7 eV on Mo)", "starting_structure": "a guess, made by putting other elements into another crystal's structure, and relaxing or resizing it with learned potentials"}, "values": {"electronic_permittivity": 5.22, "refractive_index": 2.28, "principal_refractive_indices": [2.052, 2.252, 2.525], "birefringence": 0.473, "reflectance_below_the_gap": 0.153, "electronic_polarisability_Å3_per_formula_unit": 26.9, "electronic_permittivity_tensor": [[5.71, 0, 0.65], [0, 4.21, 0], [0.65, 0, 5.73]], "born_charges_e": [{"site": "Sr1", "mean": 2.49, "tensor": [[2.26, 0, 0.08], [0, 2.69, 0], [-0.05, 0, 2.52]]}, {"site": "Sr2", "mean": 2.53, "tensor": [[2.55, 0, -0.04], [0, 2.76, 0], [0.08, 0, 2.28]]}, {"site": "V", "mean": 3.17, "tensor": [[2.84, 0, -1.83], [0, 3.87, 0], [-1.84, 0, 2.8]]}, {"site": "Mo", "mean": 7.02, "tensor": [[7.99, 0, 1.07], [0, 5.11, 0], [1.05, 0, 7.97]]}, {"site": "O1", "mean": -2.47, "tensor": [[-2.03, 0, 0.18], [0, -3.39, 0], [0.18, 0, -2.0]]}, {"site": "O2", "mean": -2.49, "tensor": [[-1.84, 0, -0.1], [0, -3.76, 0], [-0.1, 0, -1.86]]}, {"site": "O3", "mean": -2.66, "tensor": [[-3.3, 0, 1.66], [0, -1.44, 0], [1.67, 0, -3.24]]}, {"site": "O4", "mean": -2.5, "tensor": [[-3.06, 0, -1.39], [0, -1.36, 0], [-1.39, 0, -3.09]]}]}, "ground_state": {"method": "r²SCAN+U", "program": "dft", "energy_above_hull_meV_per_atom": 0, "magnetic_order": "antiferromagnetic"}, "notes_on_the_results": {"notes": ["Where the gap without exact exchange is narrow or closed, as it is here, HSE06's electronic permittivity can be far off.", "The remaining notes are on the crystal's structure and ground state.", "The crystal's relaxation began in space group Cmmm with 14 atoms in the primitive cell, and didn't keep that symmetry.", "The lowest calculated mixture of competing phases rests on the fitted energy of Mo, with which that metal's compounds are usually off by 0.1 eV for each of its atoms, and seldom by over 0.3. Alloys and other metal-rich compounds of Mo are left out in r²SCAN+U, and one of them might lower the mixture."]}, "run_times": {"this_property": ["HSE06 single point, with its SCF unconverged (28 atoms, 24 k-points, spin-polarised): 5.9 min on 16 vCPUs (Intel Xeon).", "HSE06 single point (28 atoms, 24 k-points, spin-polarised): 18 min on 16 vCPUs (Intel Xeon).", "HSE06 DFPT permittivity and Born charges with their ground state (28 atoms, 24 k-points, further k-points of its own for the field's response, spin-polarised): 34 min on 32 vCPUs (Intel Xeon).", "Together these used 25 vCPU-hours."]}}